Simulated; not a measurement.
{"material": "amorphous SiO₂/largely crystalline HfO₂ with an oxide layer of 75% Ta and 25% Al", "family": "dipole layers between amorphous silica and largely crystalline hafnia", "design": {"dopant": "Al", "codopant": "Ta", "share": 75}, "added_cations_1e14_per_cm2": {"Al": 1.81, "Ta": 5.44}, "method": "Learned potentials made this structure. NEP89 quenched the two films, and PET-MAD relaxed them, and then, with every mass set to 25 u, melted the middle of the stack at 5000 K, held it at 3200 K for 4.5 ps, cooled it to 1400 K in 9 ps and then to 100 K, and relaxed it. r²SCAN at 500 eV (PAW, Γ point, dipole correction) then relaxed it for up to 12 steps, towards 0.12 eV/Å. Atoms tagged 0 stayed where the potentials put them, and those tagged 2 moved as one body. The undoped stacks' and crystalline oxides' values were calculated beforehand in the DFT code, with the same PAW files. A threshold shift is the vacuum step of a blank, which is the same stack with a layer of HfO₂, less this stack's.", "check_against_measurements": "This method missed its check: for six elements, differences between mean shifts were 0.32 V off, where 0.25 was allowed and predicting no change gives 0.44. That supports a large change's direction, and not its size. The other quantities are unchecked. Measured with Al alone, in other stacks: +40 mV for each 10¹⁴/cm² (Suarez-Segovia et al., IEEE Electron Device Letters), and +0.12 V for 0.56 nm of its oxide (Zheng et al., IEEE Transactions on Electron Devices, 2022).", "limits": "There is no silicon channel, gate metal or fixed charge, and the layer was put at the interface by hand. The potentials have no explicit long-range electrostatics. PET-MAD's energies favour large dipoles more than r²SCAN's do, so it probably exaggerates differences between layers. The slab's free faces can set its gap. The melt's height is fixed by an assumed volume for each oxide, which the added thickness mostly repeats.", "note": "This is one small glass. Its step scatters from glass to glass by 0.6 to 1.2 V, depending on the layer, so only the mean of many is a prediction. A state's shares are as the DFT code divides it among the atoms, and another division would give other shares.", "zero_of_the_shifts": "The blank only adds HfO₂ to HfO₂, which should shift nothing, yet its vacuum step lies 0.26 ± 0.05 V from that of the stack with no layer, for an unknown cause. So the zero of these shifts is unsure by about that much, and those from the blank were mostly more negative than the measured ones.", "threshold_shift_of_all_cells_V": {"mean": 0.017, "standard_error": 0.079, "cells": 126, "mean_from_the_stack_with_no_layer": 0.278}, "r2SCAN": {"vacuum_step_hafnia_less_silica_eV": -2.654, "slab_gap_eV": 3.423, "highest_filled_state_shares": {"O": 0.96, "Si": 0.04, "Hf": 0.0, "Ta": 0.0, "Al": 0.0}, "lowest_empty_state_shares": {"O": 0.33, "Si": 0.0, "Hf": 0.12, "Ta": 0.55, "Al": 0.0}, "threshold_shift_V": 1.134, "largest_force_left_eV_per_angstrom": 0.242, "dopants": {"Al": {"effective_coordination_number": 4.36, "oxygen_bond_angstrom": 1.803, "share_of_its_oxygens_on_Si": 0.11, "share_of_its_oxygens_on_Hf": 0.56}, "Ta": {"effective_coordination_number": 4.82, "oxygen_bond_angstrom": 1.943, "share_of_its_oxygens_on_Si": 0.11, "share_of_its_oxygens_on_Hf": 0.7}}, "Si_O_Si_bridges": 47, "oxygens_on_one_Si": 3, "O_O_bonds": 0}, "structure_from_the_learned_potentials": {"cell_angstrom": [10.5, 10.5, 30.0], "elements": "O Si O Si O O O Si O O Si Si O O Si Si O Si O Si O O O O O O Si O O Si Si O Si O O O O O O O O O Si O Si Si Si Si O O O O O O O O Si Si O O O O Si Si O O Si O O O O Si O O Hf O Hf O O O O O O O Hf Hf O Hf O O O O O O O O O O O Hf O Hf O O O Hf Hf O Hf O Hf O O O O Hf O O O O O Hf Hf Hf O Hf O Hf O O O O O Hf Hf O Hf Hf Hf O Hf O Hf O Ta O O O O O O O O O O O O Ta Al O Ta Ta O Al O O Ta O Ta O", "tags": "10011010111001110001011000111001110010000001100101111000100010110011111012112111111111122212211122222221211122212221212122211111222121122221112211111111111111111111111111", "positions_angstrom": [[6.343, 1.282, 12.523], [8.084, 5.656, 6.829], [2.458, 1.23, 8.025], [1.359, 2.263, 11.305], [4.071, 6.046, 10.147], [4.621, 7.228, 5.734], [2.186, 3.061, 10.124], [8.967, 0.831, 7.414], [4.143, 7.295, 12.458], [5.805, 8.068, 10.617], [3.535, 3.507, 12.887], [7.81, 8.662, 7.031], [7.625, 8.585, 8.664], [8.375, 6.765, 10.781], [3.229, 6.311, 11.52], [6.596, 9.177, 9.762], [8.011, 5.58, 8.458], [2.859, 3.557, 5.996], [8.404, 7.239, 6.502], [8.344, 6.61, 12.39], [5.014, 1.647, 7.472], [9.276, 7.762, 13.038], [10.452, 2.795, 11.854], [6.356, 9.006, 6.399], [0.539, 3.223, 8.194], [4.599, 8.04, 8.198], [6.174, 2.526, 11.488], [9.477, 4.448, 10.439], [6.769, 6.785, 12.778], [5.016, 5.669, 6.148], [3.93, 6.607, 8.624], [7.365, 10.086, 10.859], [1.241, 7.37, 9.482], [2.967, 4.981, 12.438], [9.648, 1.973, 6.465], [4.716, 5.544, 7.726], [1.156, 0.796, 10.646], [10.43, 6.488, 9.182], [6.643, 5.344, 6.064], [5.637, 10.237, 8.987], [2.336, 6.854, 8.382], [2.965, 3.714, 7.608], [6.07, 1.26, 8.619], [7.548, 3.315, 11.364], [5.656, 7.827, 12.226], [10.417, 3.417, 6.675], [4.815, 8.59, 6.668], [9.754, 9.299, 12.734], [9.85, 0.458, 8.708], [9.87, 9.522, 11.13], [8.476, 10.232, 13.218], [2.447, 2.358, 12.513], [1.85, 7.023, 10.989], [3.967, 4.629, 5.401], [7.546, 1.38, 7.972], [0.984, 8.976, 9.273], [7.06, 10.349, 12.437], [3.644, 0.997, 6.883], [3.87, 9.921, 6.453], [9.304, 4.615, 6.444], [4.951, 3.375, 12.126], [1.226, 3.705, 5.693], [9.061, 5.785, 9.689], [9.055, 3.71, 11.892], [8.76, 9.914, 6.626], [3.258, 1.998, 5.637], [0.176, 10.222, 9.921], [5.963, 9.252, 12.952], [5.809, 2.132, 9.952], [8.895, 5.139, 12.832], [8.691, 2.881, 13.495], [2.073, 2.758, 8.56], [0.562, 10.379, 16.0], [3.189, 9.052, 22.777], [8.426, 3.812, 18.907], [8.414, 7.498, 21.038], [1.436, 7.938, 23.062], [1.432, 7.668, 20.969], [1.409, 10.414, 20.8], [3.121, 4.847, 18.896], [0.036, 10.388, 18.644], [1.821, 2.164, 17.029], [5.058, 2.412, 20.915], [8.951, 7.844, 16.897], [3.27, 0.917, 20.534], [3.107, 6.255, 20.43], [3.177, 2.365, 19.192], [10.187, 0.025, 24.165], [8.436, 4.123, 24.591], [4.935, 4.122, 24.599], [2.728, 7.445, 18.795], [8.438, 1.317, 24.54], [1.439, 9.377, 24.589], [4.878, 7.73, 20.644], [6.336, 5.028, 18.679], [1.35, 5.131, 20.667], [10.186, 9.053, 22.776], [8.435, 9.375, 24.591], [4.936, 6.566, 24.542], [3.188, 5.272, 24.167], [10.184, 1.276, 22.581], [3.189, 0.022, 24.168], [1.434, 6.567, 24.534], [8.463, 2.395, 20.88], [1.433, 1.318, 24.538], [10.16, 1.08, 20.468], [10.099, 6.386, 20.483], [8.368, 5.116, 20.375], [6.687, 0.023, 24.167], [3.189, 3.803, 22.776], [8.435, 2.687, 23.065], [5.098, 10.405, 20.666], [6.683, 3.804, 22.778], [3.188, 1.276, 22.585], [4.937, 9.374, 24.594], [1.48, 3.663, 19.249], [6.681, 6.526, 22.585], [3.256, 9.945, 19.087], [6.684, 9.054, 22.775], [1.302, 2.462, 20.888], [10.186, 6.525, 22.581], [8.435, 7.938, 23.065], [6.685, 5.272, 24.169], [1.434, 8.956, 19.384], [4.898, 5.203, 20.716], [8.524, 9.24, 18.388], [6.882, 7.957, 19.026], [4.805, 3.695, 19.306], [1.439, 4.125, 24.591], [3.188, 6.526, 22.584], [4.94, 1.317, 24.544], [9.767, 2.628, 16.018], [8.438, 6.564, 24.535], [3.205, 7.217, 16.719], [6.689, 6.43, 20.412], [10.188, 3.801, 22.776], [4.937, 7.936, 23.066], [1.438, 2.687, 23.064], [10.188, 5.273, 24.164], [8.237, 4.965, 17.234], [6.796, 1.073, 20.448], [8.483, 10.357, 20.252], [4.936, 2.686, 23.068], [6.685, 1.278, 22.584], [3.545, 1.992, 15.951], [8.473, 0.504, 17.227], [10.156, 7.858, 19.087], [3.738, 3.274, 14.531], [6.487, 10.382, 18.54], [0.649, 9.605, 13.439], [10.132, 2.469, 18.832], [7.191, 2.856, 16.248], [6.924, 4.927, 14.936], [4.667, 8.473, 17.433], [1.239, 6.531, 16.803], [6.788, 2.399, 18.821], [5.105, 1.109, 16.512], [10.488, 1.255, 17.006], [1.72, 9.775, 14.773], [4.741, 3.53, 17.177], [5.136, 9.047, 19.091], [8.542, 3.838, 15.011], [10.307, 5.062, 18.635], [6.772, 1.354, 17.195], [2.628, 8.429, 15.386], [9.831, 5.297, 15.312], [9.922, 6.224, 16.928], [2.849, 0.664, 14.936], [6.109, 4.757, 16.629], [4.783, 6.02, 16.281]]}, "structure_after_r2SCAN": {"cell_angstrom": [10.5, 10.5, 30.0], "elements": "O Si O Si O O O Si O O Si Si O O Si Si O Si O Si O O O O O O Si O O Si Si O Si O O O O O O O O O Si O Si Si Si Si O O O O O O O O Si Si O O O O Si Si O O Si O O O O Si O O Hf O Hf O O O O O O O Hf Hf O Hf O O O O O O O O O O O Hf O Hf O O O Hf Hf O Hf O Hf O O O O Hf O O O O O Hf Hf Hf O Hf O Hf O O O O O Hf Hf O Hf Hf Hf O Hf O Hf O Ta O O O O O O O O O O O O Ta Al O Ta Ta O Al O O Ta O Ta O", "tags": "10011010111001110001011000111001110010000001100101111000100010110011111012112111111111122212211122222221211122212221212122211111222121122221112211111111111111111111111111", "positions_angstrom": [[6.25, 1.314, 12.54], [8.084, 5.656, 6.829], [2.458, 1.23, 8.025], [1.347, 2.268, 11.289], [4.071, 6.068, 10.152], [4.621, 7.228, 5.734], [2.176, 3.073, 10.124], [8.967, 0.831, 7.414], [4.114, 7.325, 12.458], [5.789, 8.087, 10.613], [3.499, 3.586, 12.804], [7.81, 8.662, 7.031], [7.625, 8.585, 8.664], [8.372, 6.821, 10.753], [3.203, 6.363, 11.492], [6.593, 9.185, 9.754], [8.011, 5.58, 8.458], [2.859, 3.557, 5.996], [8.404, 7.239, 6.502], [8.321, 6.72, 12.35], [5.014, 1.647, 7.472], [9.26, 7.855, 13.006], [10.437, 2.799, 11.845], [6.356, 9.006, 6.399], [0.539, 3.223, 8.194], [4.599, 8.04, 8.198], [6.148, 2.552, 11.487], [9.44, 4.494, 10.486], [6.76, 6.872, 12.759], [5.016, 5.669, 6.148], [3.93, 6.607, 8.624], [7.317, 10.109, 10.873], [1.239, 7.379, 9.463], [2.89, 5.031, 12.372], [9.648, 1.973, 6.465], [4.716, 5.544, 7.726], [1.154, 0.797, 10.644], [10.43, 6.488, 9.182], [6.643, 5.344, 6.064], [5.637, 10.237, 8.987], [2.336, 6.854, 8.382], [2.965, 3.714, 7.608], [6.07, 1.26, 8.619], [7.556, 3.288, 11.479], [5.615, 7.879, 12.213], [10.417, 3.417, 6.675], [4.815, 8.59, 6.668], [9.697, 9.402, 12.676], [9.85, 0.458, 8.708], [9.797, 9.567, 11.072], [8.419, 10.308, 13.199], [2.434, 2.396, 12.5], [1.832, 7.077, 10.978], [3.967, 4.629, 5.401], [7.546, 1.38, 7.972], [0.984, 8.976, 9.273], [6.989, 10.393, 12.436], [3.644, 0.997, 6.883], [3.87, 9.921, 6.453], [9.304, 4.615, 6.444], [4.919, 3.44, 12.059], [1.226, 3.705, 5.693], [9.054, 5.811, 9.682], [9.061, 3.733, 11.922], [8.76, 9.914, 6.626], [3.258, 1.998, 5.637], [0.178, 10.229, 9.9], [5.9, 9.293, 12.961], [5.842, 2.149, 9.95], [8.831, 5.225, 12.842], [8.81, 3.041, 13.633], [2.073, 2.758, 8.56], [0.331, 11.014, 15.641], [3.111, 9.25, 22.58], [8.346, 4.179, 18.209], [8.344, 7.684, 20.843], [1.358, 8.136, 22.866], [1.353, 7.906, 20.757], [1.291, 10.646, 20.591], [3.061, 5.085, 18.734], [-0.018, 10.699, 18.357], [1.639, 2.606, 16.948], [4.934, 2.657, 20.746], [8.953, 8.392, 16.607], [3.167, 1.19, 20.318], [3.009, 6.499, 20.213], [3.183, 2.584, 18.897], [10.109, 0.223, 23.968], [8.358, 4.32, 24.395], [4.857, 4.32, 24.402], [2.651, 7.705, 18.594], [8.36, 1.514, 24.344], [1.361, 9.574, 24.392], [4.8, 7.97, 20.439], [6.208, 5.357, 18.385], [1.217, 5.37, 20.387], [10.108, 9.25, 22.579], [8.358, 9.572, 24.394], [4.858, 6.763, 24.345], [3.11, 5.47, 23.971], [10.106, 1.473, 22.384], [3.111, 0.219, 23.971], [1.356, 6.764, 24.337], [8.38, 2.538, 20.8], [1.355, 1.516, 24.341], [10.061, 1.355, 20.289], [9.979, 6.57, 20.225], [8.28, 5.342, 19.922], [6.609, 0.221, 23.971], [3.111, 4.0, 22.58], [8.357, 2.884, 22.869], [5.018, 10.666, 20.478], [6.605, 4.001, 22.581], [3.11, 1.473, 22.389], [4.859, 9.571, 24.398], [1.434, 3.867, 18.979], [6.603, 6.724, 22.389], [3.17, 10.19, 18.926], [6.606, 9.252, 22.579], [1.339, 2.672, 20.655], [10.108, 6.722, 22.384], [8.357, 8.136, 22.868], [6.607, 5.469, 23.973], [1.337, 9.208, 19.187], [4.856, 5.452, 20.512], [8.414, 9.585, 18.153], [6.832, 8.244, 18.843], [4.78, 3.958, 19.123], [1.362, 4.322, 24.394], [3.11, 6.723, 22.387], [4.862, 1.514, 24.347], [9.59, 3.336, 16.286], [8.36, 6.761, 24.338], [3.151, 7.638, 16.516], [6.647, 6.65, 20.171], [10.11, 3.998, 22.579], [4.859, 8.133, 22.87], [1.36, 2.884, 22.867], [10.11, 5.47, 23.968], [8.053, 5.684, 16.872], [6.742, 1.346, 20.29], [8.444, 10.597, 20.029], [4.858, 2.883, 22.871], [6.607, 1.475, 22.387], [3.474, 2.36, 15.932], [8.366, 0.945, 17.066], [10.057, 8.074, 18.824], [3.707, 3.523, 14.45], [6.439, 10.669, 18.368], [0.599, 9.774, 13.322], [10.024, 2.784, 18.746], [7.201, 3.375, 16.472], [6.744, 5.011, 14.661], [4.625, 8.808, 17.267], [1.205, 6.949, 16.584], [6.644, 2.71, 18.748], [5.067, 1.487, 16.409], [10.311, 1.677, 16.882], [1.585, 10.236, 14.638], [4.594, 3.942, 16.942], [5.089, 9.321, 18.95], [8.533, 4.323, 14.874], [10.212, 5.379, 18.254], [6.675, 1.722, 17.132], [2.474, 8.95, 15.365], [9.828, 5.76, 15.117], [9.894, 6.737, 16.726], [2.753, 1.048, 14.925], [5.939, 5.18, 16.369], [4.673, 6.448, 15.924]]}, "run_times": ["melt and quench of 2 cells with the learned potential PET-MAD, 64 runs (170 atoms): 2,696 to 5,265 s each on 4 vCPUs (AMD EPYC, Intel Xeon).", "r²SCAN relaxation, 128 runs (170 atoms): 122 to 1,030 s each on 16 vCPUs (AMD EPYC, Intel Xeon).", "HSE06 single point, 4 runs (170 atoms): 577 to 1,175 s each on 16 vCPUs (Intel Xeon)."]}